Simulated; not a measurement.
{"formula": "Sr2YCo2GaO7", "space_group": "Ima2", "property": "refractive index and optical absorption", "method": {"name": "r²SCAN+U by independent particles, moved to HSE06's gap, without excitons, local fields, phonons or spin–orbit coupling", "program": "dft", "known_error": "We have no test on magnets, and in our tests on 54 other crystals with direct gaps over 1.2 eV, it missed the refractive index measured below the gap by 3% on average."}, "notes": ["In a magnet one shift for all transitions is crude, and those within an ion's own shell, which colour many such crystals, are missing.", "The onsets share the error of HSE06's gap. In our tests on 44 magnetic insulators of 3d metals, HSE06 missed the measured gap, mostly an edge of absorption, by 0.7 eV on average, and was usually too wide.", "The remaining notes are on the crystal's structure and ground state.", "In our tests on oxides, the gap in r²SCAN with a U missed measured ones by 0.5 eV on average, and was about as often too wide as too narrow.", "r²SCAN+U can choose the wrong magnetic order, or give one to a crystal that really has none."], "values": {"refractive_index_at_long_wavelengths": 1.96, "electronic_permittivity": 3.86, "refractive_index_at_589_nm": 2.02, "refractive_index_at_589_nm_by_polarisation": {"along a": 2.0, "along b": 2.02, "along c": 2.02}, "birefringence_at_long_wavelengths": 0.015, "birefringence_at_589_nm": 0.024, "abbe_number": 24, "onset_of_direct_absorption_at_1_per_μm_eV": 3.45, "onset_above_band_gap_eV": 0.54, "onset_of_direct_absorption_at_10_per_μm_eV": 4.67, "direct_absorption_at_589_nm_per_μm": 0, "efficiency_of_an_ideal_solar_cell_0.5_μm_thick_by_direct_absorption_percent": 1.2}, "structure": {"cell": {"a": 22.26, "b": 5.66, "c": 5.504}, "sites": [["Sr", "8c", 0.1513, 0.0262, 0], ["Y", "4a", 0, 0, 0.0134], ["Co", "8c", 0.0794, 0.5063, 0.0115], ["Ga", "4b", 0.25, 0.5743, 0.9738], ["O", "4b", 0.25, 0.6326, 0.6359], ["O", "8c", 0.0643, 0.2225, 0.2409], ["O", "8c", 0.0668, 0.7205, 0.2929], ["O", "8c", 0.1765, 0.0533, 0.5401]], "relaxed_in": "r²SCAN+U (U = 2.3 eV on Co)", "starting_structure": "a calculated one from the Materials Project"}, "ground_state": {"method": "r²SCAN+U", "program": "dft", "energy_above_hull_meV_per_atom": 27, "magnetic_order": "antiferromagnetic"}, "notes_on_the_results": {"notes": ["Every transition is moved up by 0.78 eV, which makes the least direct gap 3.29 eV, as in HSE06. The band gap in HSE06 is 2.91 eV, and without phonons nothing is absorbed between the two.", "The transition across r²SCAN+U's least direct gap is weak: its Kane energy 2|p|²/m is 0.07 eV, as a mean over polarisations (0.00 along a, 0.02 along b and 0.18 along c). That is summed over the 2 transitions within about 0.03 eV of the lowest. The first transition at that point whose mean Kane energy is 1 eV or more lies 1.60 eV higher.", "Some polarisation reaches 1 per μm at 3.40 eV, and at 3.68 eV all of them do, a spread of 0.29 eV. By axis, it is first reached at 3.68 eV along a, 3.47 eV along b and 3.40 eV along c. In between, the strongest absorption falls back to 1.8 per μm, at 3.53 eV.", "Up to 10 eV, the mean ε₂, smoothed by 0.1 eV, has a peak of 0.71 at 4.0 eV.", "Sunlight (AM1.5G) offers 2.4 mA/cm² above the band gap of 2.91 eV, of which a film 500 nm thick on a mirror, with no reflection at its front, absorbs 0.5 by direct transitions. With only the radiative loss of a perfect absorber with that gap, a film's efficiency would be 1.2%. With so indirect a gap a real film also absorbs with a phonon's help, as silicon does, and could be far more efficient.", "The remaining notes are on the crystal's structure and ground state.", "The crystal's relaxation began in space group P1 with 26 atoms in the primitive cell, and ended within 0.03 Å of the higher symmetry of space group Ima2."]}, "run_times": {"this_property": ["HSE06 single point with band energies (52 atoms, 12 k-points, bands at 5 k-points, spin-polarised): 4.1 min on 32 vCPUs (AMD EPYC).", "r²SCAN+U single point with independent-particle optics, 2 runs (52 atoms, 60 k-points, spin-polarised): 14 min (1 k-point for the optics, 180 empty bands) and 2.1 h (250 empty bands, k·p interpolation between the k-points) on 16 vCPUs (AMD EPYC).", "Together these used 40 vCPU-hours."]}}